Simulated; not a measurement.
{"formula": "CdS", "space_group": "F-43m", "property": "sound speeds, the Debye temperature, and rough estimates of the thermal conductivity", "method": {"name": "Christoffel's equation for sound, starting from the crystal as relaxed in LAK", "program": "VASP 6.6.1", "run_in": "LAK", "by_quantity": ["Debye temperature, longitudinal speed of sound, transverse speed of sound: LAK, from the elastic constants"], "in_general": "The elastic constants, from strained cells in the ground state's own method, give the speeds and the Debye temperature. Cahill's model gives the conductivity of a glass, and Slack's formula a rough one for the crystal, with no scattering calculated and the anharmonicity guessed from Poisson's ratio. In our test on 51 measured crystals, with r²SCAN's elastic constants, Slack's was typically off by a factor of 2.6, either way. The ground state's own program gives the stresses. Our own scripts fit the elastic constants to them, and apply the published formulas."}, "structure": {"cell": {"a": 5.961}, "sites": [["Cd", "4a", 0, 0, 0], ["S", "4c", 0.25, 0.25, 0.25]], "relaxed_in": "LAK", "starting_structure": "a measured one from the Crystallography Open Database"}, "values": {"longitudinal_sound_speed_of_a_polycrystal_in_km/s": 4.28, "shear_sound_speed_of_a_polycrystal_in_km/s": 2.03, "Debye_mean_of_the_sound_speeds_in_km/s": 2.25, "highest_sound_speed_in_any_direction_in_km/s": 4.57, "lowest_sound_speed_in_any_direction_in_km/s": 1.52, "acoustic_impedance_of_a_polycrystal_in_MRayl": 19.4, "Debye_temperature_from_the_elastic_constants_in_K": 225, "least_lattice_thermal_conductivity_at_300_K_by_Cahill's_model_in_W/(m_K)": 0.5, "lattice_thermal_conductivity_at_300_K_by_Slack's_formula_in_W/(m_K)": 3.2}, "notes_on_the_results": {"notes": ["Sound, from the elastic constants by VASP's LAK: in a polycrystal 4.28 km/s lengthwise and 2.03 in shear, from a bulk modulus of 58.2 GPa, a shear modulus of 18.6 GPa and a density of 4.53 g/cm³. Its acoustic impedance is 19.4 MRayl.", "The three waves' speeds in km/s are 3.99, 2.46 and 2.46 along a. Over all directions they range from 1.52 to 4.57.", "Debye temperature: 225 K, from a mean speed of 2.25 km/s, which is over the single crystal's directions and weights the slowest waves most.", "Cahill's model gives 0.50 W/(m K) at 300 K for the conductivity that its lattice would have as a glass, which is roughly the least that it could have.", "Slack's formula gives 3.2 W/(m K) at 300 K, for 2 atoms in the primitive cell and a Grüneisen parameter of 2.18, which is only guessed from Poisson's ratio, 0.36. No scattering of phonons was calculated."]}, "run_times": {"this_calculation": ["The learned potential PET-OMat, finite-difference Hessian to precondition DFT's relaxation, 2 runs (2 atoms): 9 s each on 4 vCPUs (AMD EPYC).", "VASP, LAK relaxation in a fixed cell for the elastic constants, 2 runs (2 atoms, 7×7×7 k-mesh, 3 steps): 54 to 60 s each on 4 vCPUs (AMD EPYC).", "Together these used 8.8 vCPU-minutes."]}}